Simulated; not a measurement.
{"formula": "MgZn2Te3", "space_group": "Cc", "property": "point defect", "of": {"defect": "Te vacancy", "site": ["Te", "4a", 0.3702, 0.2424, 0.6284]}, "method": {"name": "r²SCAN+rVV10 supercell at one k-point, searched from several starting structures in PBEsol, corrected for its size, and set against HSE06's band edges", "program": "VASP 6.6.1, with our DFT code for the band edges and the permittivity, and pydefect 0.10.1 for the correction", "known_error": "Seven anion vacancies' levels were 0.6 eV from measured ones on average; formation energies were 0.5 eV off for Schottky and Frenkel pairs, nearly all in halides, and a like calculation of neutral oxygen vacancies was 0.8 eV off."}, "notes": ["Charges from +2 to 0 were calculated, in a supercell of 48 atoms whose images lie 11.6 Å apart. There, at one mean-value k-point, away from Γ, VASP relaxed nine defect structures with PBEsol, and then, with r²SCAN+rVV10, the best at each charge that the defect held. A relaxation stops, often at its first step in the second functional, once it is predicted to gain under 4 meV more in the first or 8 meV in the second, and that gain is counted. One that runs out of steps may have up to 50 meV left. The size correction (after Kumagai and Oba) uses a static permittivity of 9.2 to 9.3 by axis. Of three sites it is on the one that is lowest at a charge of +2, by 0.02 and 0.15 eV in PBEsol. Its other charges were started only there, and on another site its levels may differ.", "The remaining notes are on the crystal's structure and ground state.", "The gap in r²SCAN+rVV10 is typically 20 to 30% too narrow, by our tests.", "With spin–orbit coupling a gap in r²SCAN+rVV10 is usually too narrow, so it needn't be nearer the real one than the gap without."], "caution": "Some of these results are doubtful; see the notes after them.", "structure": {"cell": {"a": 7.594, "b": 13.187, "c": 7.57, "beta": 109.24}, "sites": [["Mg", "4a", 0, 0.0854, 0], ["Zn", "4a", 0.0005, 0.2537, 0.4993], ["Zn", "4a", 0.0011, 0.417, -0.0005], ["Te", "4a", 0.3681, 0.4094, 0.1139], ["Te", "4a", 0.3702, 0.2424, 0.6284], ["Te", "4a", 0.3875, 0.082, 0.1295]], "relaxed_in": "r²SCAN+rVV10", "starting_structure": "a calculated one from the Alexandria database"}, "values": {"host_band_gap_eV": 2.59, "stable_charges": [2, 0], "further_charges_may_be_stable": true, "transition_levels": [{"charges": "+2/0", "above_valence_band_eV": 1.14, "below_conduction_band_eV": 1.45}], "formation_energy_with_fermi_level_at_valence_band_top_eV": {"+2": 0.36, "+1": 1.79, "0": 2.64}, "formation_energy_with_fermi_level_in_mid_gap_eV": 2.64, "growth_for_these_energies": {"favours_the_defect": "most", "chemical_potentials_from_elements_at_0_K_eV": {"Te": -1.07}, "in_equilibrium_with": ["the phases into which the crystal would decompose, in its place", "elemental Zn", "solid ZnTe from the Materials Project"]}, "opposite_growth": {"chemical_potentials_from_elements_at_0_K_eV": {"Te": -0.09}, "in_equilibrium_with": ["the phases into which the crystal would decompose, in its place", "solid MgTe from the Materials Project", "solid MgTe₂ from the Materials Project"], "adds_to_formation_energy_eV": 0.98}, "capture_of_a_carrier": {"charge_before": 1, "captures": "hole", "zero_phonon_line_eV": 1.42, "relaxation_energy_eV": 1.04, "mean_phonon_energy_meV": 14, "huang_rhys_factor": 72.3, "classical_barrier_to_nonradiative_capture_eV": 0.03, "emission_peak_if_radiative_eV": null, "emission_width_at_300_K_eV": null}}, "ground_state": {"method": "r²SCAN+rVV10", "program": "our DFT code", "energy_above_hull_meV_per_atom": 15, "magnetic_order": "none"}, "notes_on_the_results": {"notes": ["Aligned by the mean electrostatic potential, HSE06's valence-band top lies 0.27 eV below r²SCAN+rVV10's, and its conduction-band bottom 0.15 eV above r²SCAN+rVV10's, whose gap is 2.17 eV with the supercell's settings. These values leave out spin–orbit coupling, which narrows the ground state's gap by 0.25 eV. Unless it is said below, a deep level stays put while those edges move, so its depth changes by that edge's shift.", "The level (+2/0) takes more than one electron at once (negative U), and there the charge +1 lies 0.28 eV higher.", "At a charge of +2, its 3 nearest Zn (at first 2.65 Å away) move about 0.65 Å outwards, and its nearest Mg (at first 2.78 Å away) moves about 0.55 Å outwards. At a charge of 0, one Zn atom nearby moves 1.0 Å towards the site, and then has 1 Mg at 2.76 Å and 3 Te at 2.84 to 2.96 Å, while 2 other Zn atoms move 0.5 to 0.6 Å away from the site.", "These energies put the crystal 15 meV per atom above its competing phases of other formulas, which is within the functional's error, so it is taken as level with them, which narrows the chemical potentials' range or fixes them.", "At a charge of +1 the defect can capture a hole from the valence-band top, which frees 1.42 eV. The atoms then move, by 9.1 amu^½ Å in mass-weighted distance, and give 1.04 eV to phonons, so the emission peaks at 0.38 eV. Of that relaxation, 0.10 eV is the correction for the cell's size, mostly for the ions' polarisation beyond it. The motion and its forces are only those within the cell. By the forces that set off that motion, the phonons' mean energy is 14 meV, and so the Huang–Rhys factor is 72. That makes the band 0.29 eV wide at half its height in the cold, and 0.55 eV at 300 K. The two states' parabolas cross 0.03 eV up, which is the classical barrier to capture without light. Any error in HSE06's gap passes into these energies. This capture is at the level (+2/+1), 1.42 eV above the valence-band top and 1.16 eV below the conduction-band bottom. That isn't among the levels above, since the state at a charge of +1 misses being stable by 0.28 eV where it comes nearest. In that state, with one unpaired electron and 45% of the atoms' spin on one Zn and one Mg, its 3 nearest Zn (at first 2.65 Å away) move by up to 0.6 Å outwards, and its nearest Mg (at first 2.78 Å away) moves about 0.35 Å inwards. Stiff modes rule the phonons' mean energy, so the Huang–Rhys factor is a lower bound. By these energies so much of what the capture frees goes to phonons that it would hardly give light, so its peak and width are only for information. In our tests in GaN, this method's emission peaks were 0.15 to 0.9 eV too low.", "No run was made at a negative charge, since the search stops where PBEsol shows no level of the defect's own for more electrons, so such a state isn't ruled out.", "With the Fermi level at the conduction-band bottom, Zn on Te's site and a distant vacancy of Zn together cost 2.3 eV less, so there this vacancy may turn into such a pair. A separate search, for the crystal's doping limits, found this defect lower, with a formation energy at the valence-band top of 4.38 eV at a charge of −1, 6.12 eV at −2 and 9.07 eV at −3, though perhaps on another site. So a stable charge or a level may be missing or wrong here.", "Only the nearest neighbours are listed, so longer bonds may be left out. HSE06 often makes so wide a gap too narrow, by a few tenths of an eV or, in the widest, by over 2 eV, so levels may lie further from one edge or both than is given, and one just inside the true gap may be missed. The edges' error also passes into the formation energies of charged states, and of those with a shallow or localised carrier."]}, "run_times": {"this_property": ["Our DFT code, r²SCAN single point, 2 runs (12 atoms): 14 s (3×3×3 k-mesh) and 23 s (5×5×5 k-mesh) on 4 vCPUs.", "Our DFT code, r²SCAN single point with band energies, 3 runs (12 atoms): from 13 s (3×3×3 k-mesh, bands at 5 k-points) to 76 s (4×4×4 k-mesh, bands at 4 k-points) on 4 vCPUs, summing to 1.9 min.", "Our DFT code, HSE06 single point with band energies (12 atoms, 3×3×3 k-mesh, bands at 3 k-points): 2.2 min on 16 vCPUs (AMD EPYC).", "Our DFT code, r²SCAN DFPT Γ-point phonons, permittivity and Born charges with their ground state (12 atoms, 36 k-points, 6×6×6 k-mesh for the density and further k-points of its own for the field's response): 9 s on one H100 GPU.", "pydefect, finite-size charge corrections, 10 runs: 2 s each on 4 vCPUs, summing to 20 s.", "Its runs, timed or not, include those on the perfect crystal, and any on an element, but not those behind its hull of competing phases."]}}